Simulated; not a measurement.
{"formula": "MnAu4Bi", "space_group": "P4/mmm", "property": "orbital make-up of the electronic states", "method": {"name": "r²SCAN, with Löwdin's projections of the states", "program": "our DFT code", "known_error": "In our tests on 61 crystals, our DFT code and VASP agreed within 0.05 eV on a centre and 1 point on a share nine times in ten, but another choice of orbitals often changes a share by 10 to 60% of itself, and typically moves a centre by 0.1 eV, or by 0.3 for an early metal's d and 0.7 for a metal's p."}, "notes": ["Our DFT code projects the states on free atoms' orbitals, made orthogonal by Löwdin's method, and our own script averages over energy, so counts and shares are approximate.", "A shell's centre is the mean energy of the middle 80% of its filled states, over all its element's atoms, and its marks are the means around their 10% and 90% points. Its count includes its share of the bonds, so a formally empty shell has one too.", "Energies are from the Fermi level, and states are counted down to −12 eV, or −17 for Bi 6s and Bi 6p. A shell may have gaps between its marks, so its centre is a mean and needn't be a level. Weight in a distant band can pull a mark far out, and the centre too.", "Densities of states are of both spins, and are converged to about 5%, except beside narrow peaks and in dips. Those at the Fermi level are averaged over about 0.1 eV, so beside a steep edge they take in its tail.", "These states are calculated without spin–orbit coupling, which would split Au 5d and Bi 6p.", "The remaining notes are on the crystal's structure and ground state.", "r²SCAN can give a metal moments that are too large, or that the real one lacks, and can choose the wrong order."], "caution": "Some of these results are doubtful; see the notes after them.", "structure": {"cell": {"a": 3.487, "c": 9.508}, "sites": [["Mn", "1a", 0, 0, 0], ["Au", "2g", 0, 0, 0.2997], ["Au", "2h", 0.5, 0.5, 0.146], ["Bi", "1d", 0.5, 0.5, 0.5]], "relaxed_in": "r²SCAN", "starting_structure": "a calculated one from the Alexandria database"}, "values": {"filled_shells": {"Mn 3d": {"electrons_per_atom": 5.4, "centre_eV": -3.49, "lower_mark_eV": -5.6, "upper_mark_eV": -2.0}, "Au 5d": {"electrons_per_atom": 9.7, "centre_eV": -4.62, "lower_mark_eV": -6.2, "upper_mark_eV": -2.9}, "Bi 6s": {"electrons_per_atom": 2.0, "centre_eV": -11.06, "lower_mark_eV": -12.9, "upper_mark_eV": -3.8}, "Bi 6p": {"electrons_per_atom": 3.2, "centre_eV": -3.8, "lower_mark_eV": -7.4, "upper_mark_eV": -0.6}}, "states_at_the_fermi_level_per_eV_per_atom": 0.31, "mean_states_per_eV_per_atom_in_ranges_from_the_fermi_level": {"−1.5 to 0 eV": 0.32, "−0.3 to 0 eV": 0.32, "0 to 0.3 eV": 0.3, "0 to 1.5 eV": 0.38}, "shares_at_the_fermi_level_percent": {"Bi 6p": 25, "Au 5d": 13, "Mn 3d": 13, "Bi 6s": 1, "the rest": 48}, "states_at_the_fermi_level_per_eV_per_atom_of_its_element": {"Mn 3d": 0.23, "Au 5d": 0.061, "Bi 6s": 0.021, "Bi 6p": 0.45}}, "ground_state": {"method": "r²SCAN", "program": "our DFT code", "energy_above_hull_meV_per_atom": 83, "magnetic_order": "ferromagnetic", "kind_of_order_is_decided_in_this_method": false}, "notes_on_the_results": {"notes": ["Within 1.5 eV of the Fermi level the density of states, per eV and atom and averaged over about 0.1 eV, is highest (0.64) at the upper end of that range. Within 1.5 eV of the Fermi level it is lowest (0.29) at −0.90 eV.", "The rest of the states lies in shells that aren't named, such as most elements' outer s, or in no orbital, as between the atoms. At the Fermi level it is so large that the named shells are a poor description. Most metals' empty p shells aren't projected on, so their neighbours' counts and shares take in part of that weight.", "The remaining notes are on the crystal's structure and ground state.", "The magnetic order is undecided, since the lowest states are too close to rank with confidence."]}, "run_times": {"this_property": ["Our DFT code, r²SCAN single point with density of states, 2 runs (6 atoms, 2,527-point k-mesh for the density of states, spin-polarised): 25 s (400 k-points) and 47 s (1,350 k-points) on 16 vCPUs (AMD EPYC)."]}}